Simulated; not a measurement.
{"formula": "BaZnF4", "space_group": "Cmc2_1", "property": "the elastic constants, and the bulk, shear and Young's moduli", "method": {"name": "small strains, starting from the crystal as relaxed in BLYP", "program": "our DFT code", "run_in": "BLYP", "as_run": ["Our DFT code strained the relaxed crystal, in BLYP."], "by_quantity": ["bulk modulus: BLYP, Hill's mean"], "in_general": "The cell is strained slightly along each independent direction, its atoms are relaxed, and the elastic constants are read from the stresses, in the ground state's own method and magnetic order. The moduli are Hill's means for a dense polycrystal at 0 K. They say how a perfect crystal gives at first, and nothing of when it yields or breaks. Our DFT code, VASP or ABINIT gives the forces and stresses, and our own scripts fit the constants to them. Outside our DFT code they also relax the atoms, and they correct VASP's stress for its cutoff."}, "notes": ["Our DFT code strained the relaxed crystal, in BLYP."], "values": {"bulk_modulus_in_GPa": 54, "shear_modulus_in_GPa": 21, "Young's_modulus_in_GPa": 56}, "structure": {"cell": {"a": 4.256, "b": 15.124, "c": 6.041}, "sites": [["Ba", "4a", 0, 0.1515, 0], ["Zn", "4a", 0, 0.4155, 0.0442], ["F", "4a", 0, 0.0788, 0.5698], ["F", "4a", 0, 0.3026, 0.2362], ["F", "4a", 0, 0.3375, 0.7722], ["F", "4a", 0, 0.4684, 0.3825]], "relaxed_in": "BLYP", "starting_structure": "a measured one from the Crystallography Open Database"}, "notes_on_the_results": {"notes": ["Elastic constants in GPa (atoms relaxed under strains of about 1%, x along a and y in the plane of a and b): C₁₁ = 110, C₁₂ = 39.3, C₁₃ = 57.2, C₂₂ = 65.7, C₂₃ = 35.6, C₃₃ = 69.7, C₄₄ = 14.5, C₅₅ = 37.4, C₆₆ = 24.2.", "A polycrystal, by Hill's mean: bulk modulus 54.0 GPa, shear modulus 21.1 GPa, Young's modulus 56.1 GPa, Poisson's ratio 0.33."]}, "run_times": {"this_calculation": ["Our DFT code, BLYP relaxation in a fixed cell for the elastic constants, 6 runs (12 atoms, 135 k-points): from 13 s (5 steps) to 32 s (6 steps) on 16 vCPUs, summing to 2.4 min.", "Our DFT code, BLYP relaxation in a fixed cell for the elastic constants (12 atoms, 135 k-points, 1 step): 6 s on 4 vCPUs (AMD EPYC).", "Together these used 39 vCPU-minutes."]}}